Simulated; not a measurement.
{"formula": "MnAg2Au6", "space_group": "C2/m", "property": "relaxed structure and formation energy", "method": {"name": "r²SCAN", "program": "dft", "known_error": "On magnetic metals in our tests, it missed measured formation enthalpies by 0.08 eV per atom and volumes by 2% on average. Its competing phases and elements may have used any of our builds. Put on one zero, their energies agreed within 0.13 meV per atom in nine of ten, but about one magnetic run in fifty ended in another state."}, "notes": ["A learned potential took the relaxation's first steps, and DFT finished it. No distortion of lower symmetry was looked for, except any that an order of spins or orbitals brings, so the crystal may be unstable against one.", "The values with spin–orbit coupling rest on a further run, with no atom moved and the spins started along c. All the others leave it out.", "The hull is built from a list of measured and predicted phases of these elements, in the same method. Most of those were relaxed by a learned potential and then loosely by DFT, which in a few left the potential's cell as it was.", "In our tests the cohesive energies of 22 transition metals missed by 0.4 eV per atom on average, and a compound carries its elements' errors in proportion.", "The states at the Fermi level are averaged over about 0.1 eV.", "A label such as Au1 counts that element's sites, in the structure's order.", "The formation energy is relative to antiferromagnetic δ-Mn (lower in r²SCAN than its usual form), fcc Ag and fcc Au.", "Our list of phases has no other structure of this formula, so none was compared.", "r²SCAN can give a metal moments that are too large, or that the real one lacks, and can choose the wrong order."], "structure": {"cell": {"a": 9.188, "b": 4.074, "c": 8.734, "beta": 108.58}, "sites": [["Mn", "2a", 0, 0, 0], ["Ag", "4i", 0.3338, 0, 0.4461], ["Au", "4i", 0.0024, 0, 0.67], ["Au", "4i", 0.3312, 0, 0.1081], ["Au", "4i", 0.3393, 0, 0.7811]], "relaxed_in": "r²SCAN", "before_relaxation": {"source": "a calculated one from the Alexandria database", "space_group": "C2/m", "cell": {"a": 9.302, "b": 4.105, "c": 8.767, "beta": 108.42}, "sites": [["Mn", "2a", 0, 0, 0], ["Ag", "4i", 0.3333, 0, 0.4455], ["Au", "4i", 0.0029, 0, 0.6707], ["Au", "4i", 0.3309, 0, 0.1079], ["Au", "4i", 0.3407, 0, 0.7826]]}}, "values": {"formation_energy_eV_per_atom": -0.14, "energy_above_hull_meV_per_atom": 6, "cohesive_energy_eV_per_atom": 3.42, "band_gap_eV": 0.0, "states_at_fermi_level_per_eV_per_atom": 0.27, "unenhanced_sommerfeld_coefficient_mJ_per_K2_per_mol_of_atoms": 0.65, "density_g_per_cm3": 15.56, "volume_Å3_per_atom": 17.22, "magnetic_order": "ferromagnetic", "kind_of_order_is_decided_in_this_method": true, "net_moment_μB_per_formula_unit": 4.38, "formation_energy_with_spin_orbit_eV_per_atom": -0.144, "band_gap_with_spin_orbit_eV": 0.0, "states_at_fermi_level_with_spin_orbit_per_eV_per_atom": 0.28, "dimensions_of_bonding": 3, "is_polar": false, "nearest_neighbours_Å": {"Au–Au": 2.85, "Mn–Au": 2.86, "Ag–Ag": 2.89}, "neighbours": {"Mn": "12 Au at 2.86 to 2.90 Å [cuboctahedron]", "Ag": "3 Ag at 2.89 Å and 9 Au at 2.90 to 2.94 Å [cuboctahedron]", "Au1": "6 Au at 2.88 to 2.96 Å, 1 Mn at 2.89 Å and 5 Ag (2 at 2.90, 2 at 2.91 and 1 at 2.93 Å) [cuboctahedron]", "Au2": "8 Au at 2.85 to 2.92 Å, 3 Mn (1 at 2.88 and 2 at 2.90 Å) and 1 Ag at 2.94 Å [cuboctahedron]", "Au3": "2 Mn at 2.86 Å, 7 Au at 2.87 to 2.93 Å and 3 Ag (1 at 2.91 and 2 at 2.93 Å) [cuboctahedron]"}, "lowest_mixture_of_other_formulas": [{"formula": "MnAu4", "space_group": "I4/m", "share_of_atoms": 0.556, "formation_energy_eV_per_atom": -0.199, "structure_is_from": "the Materials Project"}, {"formula": "AgAu", "space_group": "P4/mmm", "share_of_atoms": 0.444, "formation_energy_eV_per_atom": -0.079, "structure_is_by_analogy": true}], "energy_above_that_mixture_meV_per_atom": 6}, "notes_on_the_results": {"notes": ["The relaxed crystal is itself among the listed phases, one from Alexandria."]}, "run_times": {"relaxation_and_ground_state": ["The learned potential PET-OMat, first guess at the structure, which DFT may not use (9 atoms): 10 s on 4 vCPUs (Intel Xeon).", "r²SCAN single point (9 atoms, 72 k-points, spin-polarised): 19 s on 4 vCPUs (Intel Xeon).", "r²SCAN single point, 12 runs (spin-polarised): from 7 s (9 atoms, 240 k-points, light settings) to 2.2 min (36 atoms, 144 k-points) on 16 vCPUs, summing to 7.4 min.", "r²SCAN relaxation, 4 runs (spin-polarised): from 18 s (9 atoms, 240 k-points, 5 steps) to 3.3 min (36 atoms, 144 k-points, 4 steps) on 16 vCPUs, summing to 5.3 min.", "r²SCAN single point (18 atoms, 288 k-points, spin-polarised): 2.9 min on 32 vCPUs (AMD EPYC).", "r²SCAN relaxation (18 atoms, 288 k-points, spin-polarised, 6 steps): 26 min on 32 vCPUs (AMD EPYC).", "r²SCAN single point with band energies (9 atoms, 576 k-points, bands at 432 k-points, spin-polarised): 25 s on 16 vCPUs (AMD EPYC).", "r²SCAN single point with density of states (9 atoms, 147 k-points, 1,176-point k-mesh for the density of states, spin-polarised): 11 s on 16 vCPUs (AMD EPYC).", "r²SCAN+SOC single point with density of states (9 atoms, 147 k-points, 1,176-point k-mesh for the density of states): 2.2 min on 16 vCPUs (Intel Xeon).", "Together these used 20 vCPU-hours."]}}